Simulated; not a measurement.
{"conductor": "TiSi2 (C54)", "space_group": "Fddd (70)", "shape": "a free-standing (111) film with both faces ending in Si that, as cut, lies 0.28 Å above the next layer, of Si", "atoms_in_the_bare_cut's_repeat": "Ti6Si14", "cover_on_the_upper_face": "O", "nominal_thickness_nm_at_r²SCAN's_lattice": 1.24, "series": ["The (111) films of TiSi2 (C54) with both faces ending in Si that, as cut, lies 0.28 Å above the next layer, of Si, with O on the upper face", "Covers on the 1.24 nm (111) film of TiSi2 (C54) with both faces ending in Si that, as cut, lies 0.28 Å above the next layer, of Si"], "about": "The ballistic conductance counts the channels that are open along the current, with the atoms at rest. It's the most that this perfect periodic structure could pass, with ideal contacts, and isn't a resistivity: a real line conducts far less once it's longer than a mean free path, and roughness can scatter its surface's states most.", "method": "Plane-wave PAW DFT in VASP, in r²SCAN, PBEsol and RPBE, at 450 eV, with the datasets O, Si and Ti_pv, about 13 Å of vacuum and no dipole correction. The structure is r²SCAN's, and in PBEsol and RPBE it's scaled evenly to that method's own bulk volume, without being relaxed again. The self-consistent run, which gives the work function, has a Gaussian smearing of 0.06 eV, and k-points that span 60 Å or more. In its fixed potential we took the bands and their slopes at 202 k-points in r²SCAN. Our own script then continued each level linearly across its cell of that mesh, found the chemical potential at 300 K, and averaged the number of open channels over the electrons' energies. The bulk's values are calculated likewise, along the same direction. The nominal thickness is that of a layer that holds the conductor's atoms at the bulk's mean volume for an atom. The adsorption energy is over the bare film and half of a molecule of O2, at 0 K and with no zero-point energy, so a negative one binds. 1 fΩ m² is 10⁻¹⁵ Ω m², and one quantum is 77.5 µS.", "structure_found_by": "It's a flat cut through the crystal. It keeps r²SCAN's bulk lattice along its plane, in the shortest repeat. PBEsol relaxed all its atoms, both as cut and from a shaken start with no symmetry. The shaken one ended no lower, to within 7 meV, so r²SCAN then relaxed the other. Longer repeats and other packings weren't searched, so it needn't be the lowest form, and a real film might reconstruct or break up. One O atom in each repeat was then set on the upper face at 6 places in turn, and the whole film was shaken and relaxed in PBEsol. Those ended up to 1.29 eV apart, and r²SCAN relaxed the lowest, in any symmetry that it nearly had and that cost it no energy. Other coverages, other orders and starts beneath the face weren't tried. The cover has one atom in each repeat of the bare film, or 4.4 per nm². It's perfectly ordered, so it changes the bands but scatters nothing. Its atoms lie 4.8 Å apart, in rows that are 4.7 Å apart and run at 0° to [1-10] and 76° to [10-1]. r²SCAN's relaxation has 0.1 eV of smearing, and k-points that span 40 Å or more. With those it also tried a start with parallel moments and one with mixed signs. No moment of 0.1 μB stayed that lowers the cell by 3 meV, so the final runs start with no spin.", "tests": "Our sums gave free electrons' exact conductance within 1% in one, two and three dimensions, but they can miscount at a node or a small gap, usually upwards, unless the mesh there is very fine. Several metals' bulk conductances are within about 1% of those that a second code, our DFT code, gave by another method, and CoSi's and CuAl2's within 3%. A finer mesh moved most tested bulks' by at most about 1%. In seven films, of Cu, Ru, Mo, NiAl, MoP, CoSi and NbAs, a cutoff of 600 eV, 5 Å more vacuum, denser k-points or a finer mesh for the bands moved r²SCAN's conductance by at most 1.1%, its excess energy by 0.4% and its work function by 0.03 eV (0.7%). ", "lab_check": "The conductance hasn't been checked against measurements. The work functions missed our check, on 24 clean faces of ten elements, in films of 1.5 nm or more, against Derry, Kern and Worth's recommended values (as arXiv:1902.07811 quotes them). On average r²SCAN's were 0.28 eV (5.9%) off, PBEsol's 0.20 eV (4.2%) and RPBE's 0.41 eV (8.7%), mostly too low, where our mark was 5%. Their changes between faces were 38 to 43% off, against a mark of 35%, though about 89% had the right sign.", "doubts": ["Some of these results are doubtful; see the notes after them."], "results": {"r²SCAN": {"ballistic_conductance_along": {"[1-10]": {"in_quanta_of_2e2_over_h_per_nm_of_width": 6.82, "per_area_of_the_cross_section_per_fOhm_m2": 0.426, "the_bulk's_per_fOhm_m2": 0.622, "over_the_bulk's": 0.685, "over_the_bare_film's": 0.926, "quanta_with_the_chemical_potential_shifted_by_eV": {"-0.2": 7.28, "-0.1": 6.66, "+0.1": 6.07, "+0.2": 5.14}, "conductivity_over_the_bulk's_if_all_states_had_one_lifetime": 0.35}, "[10-1]": {"in_quanta_of_2e2_over_h_per_nm_of_width": 5.72, "per_area_of_the_cross_section_per_fOhm_m2": 0.357, "the_bulk's_per_fOhm_m2": 0.583, "over_the_bulk's": 0.613, "over_the_bare_film's": 0.931, "quanta_with_the_chemical_potential_shifted_by_eV": {"-0.2": 6.75, "-0.1": 6.11, "+0.1": 5.29, "+0.2": 4.59}, "conductivity_over_the_bulk's_if_all_states_had_one_lifetime": 0.316}}, "density_of_states_at_the_chemical_potential_per_eV_and_atom_of_the_conductor": 0.432, "the_bulk's_density_of_states": 0.356, "mean_of_the_two_faces'_work_functions_eV": 5.09, "adsorption_energy_eV_per_atom": -3.85}, "PBEsol": {"lengths_scaled_by": 0.9958, "ballistic_conductance_along": {"[1-10]": {"in_quanta_of_2e2_over_h_per_nm_of_width": 6.84, "per_area_of_the_cross_section_per_fOhm_m2": 0.429, "the_bulk's_per_fOhm_m2": 0.624, "over_the_bulk's": 0.687, "over_the_bare_film's": 0.94, "quanta_with_the_chemical_potential_shifted_by_eV": {"-0.2": 7.25, "-0.1": 6.65, "+0.1": 5.94, "+0.2": 5.09}, "conductivity_over_the_bulk's_if_all_states_had_one_lifetime": 0.336}, "[10-1]": {"in_quanta_of_2e2_over_h_per_nm_of_width": 5.73, "per_area_of_the_cross_section_per_fOhm_m2": 0.359, "the_bulk's_per_fOhm_m2": 0.586, "over_the_bulk's": 0.614, "over_the_bare_film's": 0.928, "quanta_with_the_chemical_potential_shifted_by_eV": {"-0.2": 6.76, "-0.1": 6.12, "+0.1": 5.13, "+0.2": 4.48}, "conductivity_over_the_bulk's_if_all_states_had_one_lifetime": 0.315}}, "density_of_states_at_the_chemical_potential_per_eV_and_atom_of_the_conductor": 0.474, "the_bulk's_density_of_states": 0.38, "mean_of_the_two_faces'_work_functions_eV": 5.04, "adsorption_energy_eV_per_atom": -3.85}, "RPBE": {"lengths_scaled_by": 1.0101, "ballistic_conductance_along": {"[1-10]": {"in_quanta_of_2e2_over_h_per_nm_of_width": 6.74, "per_area_of_the_cross_section_per_fOhm_m2": 0.417, "the_bulk's_per_fOhm_m2": 0.613, "over_the_bulk's": 0.68, "over_the_bare_film's": 0.924, "quanta_with_the_chemical_potential_shifted_by_eV": {"-0.2": 7.39, "-0.1": 6.7, "+0.1": 5.9, "+0.2": 5.05}, "conductivity_over_the_bulk's_if_all_states_had_one_lifetime": 0.339}, "[10-1]": {"in_quanta_of_2e2_over_h_per_nm_of_width": 5.74, "per_area_of_the_cross_section_per_fOhm_m2": 0.355, "the_bulk's_per_fOhm_m2": 0.576, "over_the_bulk's": 0.617, "over_the_bare_film's": 0.939, "quanta_with_the_chemical_potential_shifted_by_eV": {"-0.2": 6.88, "-0.1": 6.2, "+0.1": 5.19, "+0.2": 4.61}, "conductivity_over_the_bulk's_if_all_states_had_one_lifetime": 0.317}}, "density_of_states_at_the_chemical_potential_per_eV_and_atom_of_the_conductor": 0.491, "the_bulk's_density_of_states": 0.397, "mean_of_the_two_faces'_work_functions_eV": 4.95, "adsorption_energy_eV_per_atom": -3.4}}, "agreement_on_the_conductance_per_area": {"[1-10]": {"range_across_methods_as_percent_of_their_mean": 3, "it_is": "below the bulk's in every method"}, "[10-1]": {"range_across_methods_as_percent_of_their_mean": 1, "it_is": "below the bulk's in every method"}}, "inside_the_film": {"about": "In r²SCAN. The shares of the conductance along [1-10] weigh each state by its projections on the atoms' spheres, which favour d orbitals.", "layers": 20, "spacings_of_the_top_layers_in_the_bulk_and_here_A": [[0.279, 0.108], [0.93, 1.058], [0.326, 0.302]], "the_cover": {"atoms_per_nm2": 4.4, "height_over_the_conductor's_highest_atom_A": 1.06, "bonds_within_1.25_times_its_shortest_A": {"Si": [1.68, 1.72]}, "percent_of_the_conductance": 1.1}, "percent_of_the_conductance_by_layer_from_the_top": [["Si", 1.8], ["Si", 2.0], ["Si", 2.5], ["Ti", 13.2], ["Ti", 10.8], ["Si", 1.4], ["Si", 1.1], ["Si", 1.3], ["Si", 1.1], ["Ti", 10.4], ["Ti", 11.2], ["Si", 1.3], ["Si", 1.2], ["Si", 1.1], ["Si", 1.3], ["Ti", 13.6], ["Ti", 15.0], ["Si", 2.8], ["Si", 3.4], ["Si", 2.5]]}, "structure_in_r²SCAN": {"repeat_A": [[4.7607, 0.0, 0.0], [1.2005, 4.7372, 0.0]], "currents'_directions": {"[1-10]": [1.0, 0.0, 0.0], "[10-1]": [0.246, 0.969, 0.0]}, "atoms_A": [["Si", 3.109, 3.509, 7.468], ["Si", 3.589, 1.222, 7.8], ["Si", 5.921, 3.318, 8.828], ["Ti", 5.964, 0.787, 8.978], ["Ti", 3.613, 2.73, 10.0], ["Si", 4.799, 4.96, 10.23], ["Si", 6.017, 2.114, 11.198], ["Si", 7.122, 4.359, 11.473], ["Si", 3.548, 1.53, 12.421], ["Ti", 4.767, 3.739, 12.732], ["Ti", 5.947, 0.929, 13.661], ["Si", 7.175, 3.136, 13.976], ["Si", 4.793, 5.055, 14.93], ["Si", 4.737, 2.547, 15.21], ["Si", 7.096, 4.492, 16.098], ["Ti", 7.137, 1.979, 16.512], ["Ti", 4.753, 3.864, 17.353], ["Si", 4.773, 1.324, 17.656], ["Si", 7.15, 3.359, 18.714], ["Si", 2.264, 0.806, 18.821], ["O", 2.394, 2.098, 19.884]]}, "notes_on_the_results": {"doubts": ["An atom moved by 0.7 Å from the bare film, so this has partly rebuilt itself, and may no longer have the named faces or the crystal's packing.", "Of the bare film. An atom moved by 0.7 Å from the ideal cut, so this has partly rebuilt itself, and may no longer have the named faces or the crystal's packing."]}, "run_times": ["r²SCAN relaxation of a bulk crystal, in VASP, 4 runs (2 to 6 atoms): 14 to 345 s each on 16 vCPUs (AMD EPYC, Intel Xeon).", "r²SCAN bands of a bulk crystal, in VASP (6 atoms): 865 s on 32 vCPUs (AMD EPYC).", "PBEsol relaxation of a bulk crystal, in VASP, 4 runs (2 to 6 atoms): 5 to 232 s each on 16 vCPUs (AMD EPYC, Intel Xeon).", "PBEsol bands of a bulk crystal, in VASP (6 atoms): 338 s on 32 vCPUs (Intel Xeon).", "RPBE relaxation of a bulk crystal, in VASP, 4 runs (2 to 6 atoms): 10 to 154 s each on 16 vCPUs (AMD EPYC, Intel Xeon).", "RPBE bands of a bulk crystal, in VASP (6 atoms): 447 s on 32 vCPUs (AMD EPYC).", "PBEsol relaxation of a film, in VASP, 2 runs (20 atoms): 1,814 to 2,645 s each on 16 vCPUs (AMD EPYC, Intel Xeon).", "r²SCAN relaxation of a film, in VASP (20 atoms): 5,435 s on 16 vCPUs (AMD EPYC).", "r²SCAN single point of a film, in VASP, 3 runs (20 atoms): 2,053 to 4,209 s each on 16 vCPUs (AMD EPYC, Intel Xeon).", "r²SCAN bands of a film, in VASP (20 atoms): 7,223 s on 16 vCPUs (Intel Xeon).", "r²SCAN single point of a bulk crystal, in VASP, 2 runs (2 to 6 atoms): 27 to 905 s each on 16 vCPUs (AMD EPYC).", "PBEsol bands of a film, in VASP (20 atoms): 2,662 s on 16 vCPUs (Intel Xeon).", "PBEsol single point of a bulk crystal, in VASP, 2 runs (2 to 6 atoms): 9 to 405 s each on 16 vCPUs (AMD EPYC, Intel Xeon).", "RPBE bands of a film, in VASP, 2 runs (20 to 21 atoms): 1,321 to 1,404 s each on 32 vCPUs (Intel Xeon).", "RPBE single point of a bulk crystal, in VASP, 2 runs (2 to 6 atoms): 9 to 542 s each on 16 vCPUs (AMD EPYC, Intel Xeon).", "PBEsol relaxation of a film, in VASP, 7 runs (21 atoms): 132 to 2,343 s each on 32 vCPUs (AMD EPYC, Intel Xeon).", "PBEsol relaxation of a film, in VASP, which ended unfinished (21 atoms): 2,486 s on 32 vCPUs (Intel Xeon).", "r²SCAN relaxation of a film, in VASP (21 atoms): 2,400 s on 32 vCPUs (Intel Xeon).", "r²SCAN single point of a film, in VASP, 2 runs (21 atoms): 997 to 2,079 s each on 32 vCPUs (AMD EPYC).", "r²SCAN bands of a film, in VASP (21 atoms): 1,441 s on 32 vCPUs (AMD EPYC).", "r²SCAN relaxation of a molecule, in VASP, 2 runs (2 atoms): 24 to 63 s each on 16 vCPUs (AMD EPYC).", "r²SCAN single point of a molecule, in VASP (2 atoms): 34 s on 16 vCPUs (AMD EPYC).", "PBEsol bands of a film, in VASP (21 atoms): 1,604 s on 32 vCPUs (AMD EPYC).", "PBEsol single point of a film, in VASP (20 atoms): 674 s on 16 vCPUs (Intel Xeon).", "PBEsol relaxation of a molecule, in VASP, 2 runs (2 atoms): 14 to 30 s each on 16 vCPUs (AMD EPYC).", "PBEsol single point of a molecule, in VASP (2 atoms): 14 s on 16 vCPUs (AMD EPYC).", "RPBE single point of a film, in VASP (20 atoms): 400 s on 32 vCPUs (Intel Xeon).", "RPBE relaxation of a molecule, in VASP, 2 runs (2 atoms): 17 to 28 s each on 16 vCPUs (AMD EPYC).", "RPBE single point of a molecule, in VASP (2 atoms): 13 s on 16 vCPUs (AMD EPYC)."]}